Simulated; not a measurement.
{"formula": "BaSr2Ga2Si2", "space_group": "Immm", "property": "Bader charges", "method": {"name": "r²SCAN, with Bader's analysis of the density", "program": "our DFT code", "known_error": "In our tests on over 100 crystals, our DFT code's and VASP's mean charges of an element differed by 0.01 e in the median, and by about 0.3 e at most, in perchlorates, where our DFT code's match a calculation with all the electrons."}, "notes": ["A Bader charge is not an oxidation state: in a salt it's usually smaller, and in an alloy it also counts how the atoms share the space.", "Our own script averages the atoms' charges, and gives any maximum of the density on a bond between two like atoms of a non-metal or metalloid to those atoms.", "Electrons between the atoms, as in an electride, count as an atom's unless the density has a maximum there."], "structure": {"cell": {"a": 4.208, "b": 4.945, "c": 19.006}, "sites": [["Ba", "2a", 0, 0, 0], ["Sr", "4j", 0.5, 0, 0.1841], ["Ga", "4i", 0, 0, 0.4336], ["Si", "4j", 0.5, 0, 0.361]], "relaxed_in": "r²SCAN", "starting_structure": "a calculated one, made by putting other elements into a structure from the Materials Project or the Crystallography Open Database and relaxing it with the learned potential PET-OMat"}, "values": {"mean_charges_e": {"Ba": 1.17, "Sr": 1.34, "Ga": -0.51, "Si": -1.41}, "mean_basin_volumes_Å3": {"Ba": 27.9, "Sr": 22.2, "Ga": 24.7, "Si": 38.0}}, "ground_state": {"method": "r²SCAN", "program": "our DFT code", "energy_above_hull_meV_per_atom": 5, "magnetic_order": "none"}, "run_times": {"this_property": ["Our DFT code, r²SCAN single point with Bader charges (7 atoms, 480 k-points): 21 s on 4 vCPUs (AMD EPYC)."]}}